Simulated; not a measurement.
{"material": "amorphous Si₅₃C₃₀H₁₀N₇ at 2.502 g/cm³", "nominal_atomic_percent": {"C": 30.0, "H": 10.0, "N": 7.0, "Si": 53.0}, "how_its_cells_were_made": "Learned potentials (NEPs) cooled 6 melts of about 106 atoms (starting temperature 3300 to 3800 K) at 7.4 to 130 K/ps, at the stated density. Of several coolings of each, the amorphous one of lowest energy was annealed by the learned potential PET-MAD. The amorphous ones were 1 from NEP89 and 5 from the NEP fitted to PBEsol. VASP, in r²SCAN+rVV10 without spin, then relaxed each glass's atoms at 0 K. Springs hindered gas molecules from forming while it was hot. The density is an input. So fast a quench leaves far more dangling bonds than a real film has, and the composition may really crystallise or unmix.", "cell": "Number 3 of 6. One cell's values scatter about the glass's.", "atoms_in_the_cell": {"C": 32, "H": 11, "N": 7, "Si": 57}, "structure": {"method": "A learned potential's quench, last relaxed in r²SCAN+rVV10 by our DFT code.", "cubic_cell_side_angstrom": 11.16, "positions_angstrom": {"C": [[3.92, 6.53, 1.79], [4.67, 9.22, 2.14], [5.39, 7.33, 4.34], [6.98, 9.73, 5.72], [9.79, 1.26, 4.23], [0.95, 5.16, 1.39], [3.78, 2.0, 4.93], [10.56, 7.47, 2.69], [4.17, 10.23, 5.3], [6.55, 0.75, 9.58], [0.53, 7.67, 5.83], [1.36, 11.03, 5.26], [3.07, 0.86, 7.79], [9.86, 9.67, 5.71], [8.21, 1.12, 6.94], [6.74, 9.4, 11.09], [1.77, 5.67, 4.24], [8.2, 9.33, 8.46], [2.93, 3.35, 2.04], [8.47, 7.17, 4.71], [8.26, 9.92, 2.93], [10.14, 4.42, 3.67], [6.33, 7.16, 7.24], [1.72, 8.89, 0.69], [9.45, 9.05, 0.32], [2.96, 0.25, 2.66], [3.81, 10.98, 10.73], [2.33, 8.51, 3.65], [4.57, 4.49, 6.9], [0.06, 10.36, 2.59], [7.94, 6.56, 10.09], [5.0, 9.59, 8.26]], "H": [[8.56, 2.63, 2.2], [0.96, 4.62, 9.77], [10.49, 0.31, 0.15], [2.4, 9.57, 8.95], [7.55, 2.81, 4.82], [5.92, 2.58, 7.52], [5.62, 3.42, 1.83], [10.79, 10.2, 9.24], [0.34, 4.09, 6.1], [0.71, 8.28, 9.21], [0.78, 9.78, 7.65]], "N": [[11.14, 2.23, 1.77], [3.38, 7.61, 6.45], [7.34, 7.31, 1.89], [9.15, 5.33, 1.24], [7.19, 4.98, 3.39], [9.14, 6.61, 7.32], [1.23, 2.6, 4.15]], "Si": [[3.49, 10.61, 8.91], [4.49, 5.65, 0.14], [6.16, 5.35, 6.75], [5.23, 10.16, 0.66], [4.61, 10.68, 3.45], [5.48, 7.58, 2.52], [0.25, 0.58, 1.29], [9.87, 2.63, 2.92], [2.22, 2.46, 8.19], [9.78, 7.66, 5.96], [5.51, 10.43, 6.62], [6.46, 1.23, 7.71], [8.29, 0.89, 10.47], [7.48, 5.44, 1.72], [9.8, 10.58, 3.82], [2.42, 10.87, 0.81], [8.48, 4.92, 6.82], [7.85, 7.93, 0.2], [8.66, 8.02, 3.08], [4.46, 3.58, 5.35], [6.96, 10.74, 4.1], [1.7, 10.32, 3.57], [3.08, 0.52, 5.94], [2.05, 6.45, 6.2], [4.46, 3.33, 0.88], [9.46, 2.97, 9.97], [8.58, 5.24, 4.49], [6.8, 7.86, 5.51], [0.21, 2.66, 6.99], [4.62, 7.79, 7.78], [0.49, 9.61, 6.21], [0.32, 1.42, 5.08], [11.05, 8.85, 1.44], [6.57, 9.99, 9.31], [3.01, 4.77, 7.79], [7.91, 7.39, 8.33], [0.53, 5.84, 10.84], [0.88, 7.38, 4.01], [3.46, 6.5, 9.39], [3.78, 8.39, 4.96], [9.42, 10.0, 9.78], [6.64, 5.11, 10.67], [5.77, 5.35, 4.42], [9.33, 5.35, 10.65], [2.6, 5.25, 2.49], [8.45, 10.28, 6.78], [9.16, 2.68, 7.65], [0.65, 4.2, 4.48], [8.11, 1.45, 5.08], [0.8, 2.93, 10.04], [3.03, 8.24, 1.93], [10.51, 5.62, 2.25], [5.17, 1.17, 10.95], [8.19, 10.34, 1.02], [1.68, 7.82, 10.24], [2.8, 2.07, 3.4], [1.24, 3.31, 1.16]]}}, "density": {"method": "It's an input.", "g_per_cm3": 2.5}, "pressure": {"method": "The static pressure at that density, in r²SCAN+rVV10 by our DFT code.", "known_error": "It was within 1.5 GPa of VASP's in 19 films. It depends on the quench, and isn't a prediction of a deposited film's stress.", "gpa": -6.5}, "thermal_conductivity": {"method": "Calculated by the harmonic theory of Allen and Feldman, in r²SCAN+rVV10 without spin, by our plane-wave PAW DFT code. That relaxed the cell's atoms again at its volume, to 0.003 eV/Å, and found its force constants by perturbation theory, at 500 eV and the k-point (¼, ¼, ¼). They were interpolated to 4×4×4 wavevectors, with the long-ranged forces of the Born charges. A mode's diffusivity sums its couplings to the others by the heat flux, and we gave that sum's delta function a Gaussian's standard deviation of 1.5 meV, which is four spacings of the lower half of the modes. The modes have Bose–Einstein statistics, and the structure is frozen at every temperature. Anharmonicity, the long free paths of sound waves, any electrons' heat and a film's interfaces are left out.", "known_error": "It failed its check, and can read far too low. For 17 films of silicon nitride, silicon and carbon at room temperature, it gave a median 0.7 of the measured value, and 0.4 to 1.0 for eight in ten. It told them apart no better than one constant does. Hydrogenated silicon came out at a third of the measured value, and a bulk diamond-like carbon at under a tenth. Three carbon films read 0.8 to 1.5 at room temperature, and 0.4 to 0.9 at 100 K.", "cautions": ["Some of these results are doubtful; see the notes after them."], "at_300_k_w_per_m_k": 0.992, "along_x_y_and_z_at_300_k_w_per_m_k": [1.04, 1.01, 0.926], "by_temperature_w_per_m_k": {"100 K": 0.443, "150 K": 0.664, "200 K": 0.815, "250 K": 0.919, "300 K": 0.992, "400 K": 1.08, "500 K": 1.13, "600 K": 1.16}, "notes_on_the_results": {"cautions": ["In this cell, halving or doubling the Gaussian changes the value at 300 K by 11%.", "In this cell, halving or doubling the Gaussian changes the value at 100 K by 23%."]}}, "dielectric_response": {"method": "Perturbation theory in r²SCAN+rVV10 by our DFT code, on a shifted 2×2×2 mesh, with the ions' part from the harmonic modes at Γ. One soft mode can dominate that part in a cell.", "known_error": "These weren't checked against measurements, and defect levels in a quenched cell's gap can inflate them. In 16 cells the electronic constant was a median 7% above that of a method in VASP, and the static one 11%.", "electronic_dielectric_constant": 8.7, "static_dielectric_constant": 12.3, "mean_born_charges_e": {"C": -2.8, "H": -0.65, "N": -3.1, "Si": 2.08}}, "run_times": ["r²SCAN+rVV10 relaxation, perturbation theory with a field and Allen–Feldman sums in our DFT code (107 atoms): 686 s on 16 vCPUs (AMD EPYC)."]}